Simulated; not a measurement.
{"formula": "Ba3YRu2O9", "space_group": "P-3m1", "property": "Bader charges", "method": {"name": "r²SCAN, with Bader's analysis of the density", "program": "our DFT code", "known_error": "In our tests on over 100 crystals, our DFT code's and VASP's mean charges of an element differed by 0.01 e in the median, and by about 0.3 e at most, in perchlorates, where our DFT code's match a calculation with all the electrons."}, "notes": ["Sites are numbered by element in the order of the structure's list, and are given only where an element's atoms differ by 0.05 e or more.", "A Bader charge is not an oxidation state: in a salt it's usually smaller, and in an alloy it also counts how the atoms share the space.", "Our own script averages the atoms' charges, and gives any maximum of the density on a bond between two like atoms of a non-metal or metalloid to those atoms.", "Electrons between the atoms, as in an electride, count as an atom's unless the density has a maximum there.", "The remaining notes are on the crystal's structure and ground state.", "Without a U, r²SCAN can turn an insulating oxide or halide with moments into a metal.", "r²SCAN can give a metal moments that are too large, or that the real one lacks, and can choose the wrong order."], "caution": "The crystal's structure or ground state is in some doubt; see the notes after the results.", "structure": {"cell": {"a": 5.817, "c": 7.165}, "sites": [["Ba", "1a", 0, 0, 0], ["Ba", "2d", "1/3", "2/3", 0.3237], ["Y", "1b", 0, 0, 0.5], ["Ru", "2d", "1/3", "2/3", 0.8386], ["O", "3e", 0.5, 0, 0], ["O", "6i", 0.1768, 0.8232, 0.6822]], "relaxed_in": "r²SCAN", "starting_structure": "a calculated one from the Alexandria database"}, "values": {"mean_charges_e": {"Ba": 1.58, "Y": 2.17, "Ru": 1.97, "O": -1.21}, "charges_of_unlike_sites_e": {"O1": -1.17, "O2": -1.23}, "mean_basin_volumes_Å3": {"Ba": 21.8, "Y": 11.6, "Ru": 10.1, "O": 12.5}}, "ground_state": {"method": "r²SCAN", "program": "our DFT code", "energy_above_hull_meV_per_atom": 11, "magnetic_order": "ferromagnetic", "kind_of_order_is_decided_in_this_method": false}, "notes_on_the_results": {"notes": ["The remaining notes are on the crystal's structure and ground state.", "The crystal lies 11 meV per atom above another structure of this formula, one from the Materials Project in space group P6_3/mmc.", "The magnetic order is undecided, since the lowest states are too close to rank with confidence.", "The Ru ions lie on a symmetry axis and, by a rough count from the net moment, may have their d level partly filled, and no run started from a Jahn–Teller distortion that alternates from ion to ion. So r²SCAN could have missed a gap that needs such a distortion, or an order of the orbitals or charges.", "The ground state leaves out spin–orbit coupling, which is strong on Ru, and can change or remove the moments, and with them the order and any gap."]}, "run_times": {"this_property": ["Our DFT code, r²SCAN single point with Bader charges (15 atoms, 576 k-points, spin-polarised): 46 s on 16 vCPUs (AMD EPYC)."]}}